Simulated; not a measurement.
{"formula": "K4Y3ScS8", "space_group": "R-3m", "property": "spin–orbit splittings at the band edges", "method": {"name": "r²SCAN with spin–orbit coupling", "program": "dft", "known_error": "In our tests on 11 semiconductors with no atom heavier than tellurium, r²SCAN's split-off energies were typically 5% under the measured ones (in Carrier and Wei, arXiv:cond-mat/0403409), while its gaps are usually too narrow, and its spin splittings have had only one test against measurement (Sakano et al., arXiv:1205.3005)."}, "notes": ["The bands, and so the gap, were made self-consistent with spin–orbit coupling, with no atom moved.", "The crystal has an inversion, which with time reversal keeps every level twofold, so no band's spins are split.", "The remaining notes are on the crystal's structure and ground state.", "The gap in r²SCAN+rVV10 is typically 20 to 30% too narrow, by our tests."], "values": {"r²SCAN_gap_without_the_coupling_eV": 2.46, "r²SCAN_gap_with_the_coupling_eV": 2.42, "valence_top_at": "Γ", "conduction_bottom_at": "Γ", "valence_spin_splitting_meV": 0, "valence_spin_splitting_coefficient_α_eV_Å": 0, "conduction_spin_splitting_meV": 0, "conduction_spin_splitting_coefficient_α_eV_Å": 0}, "structure": {"cell": {"a": 7.947, "c": 21.774}, "sites": [["K", "3a", 0, 0, 0], ["K", "9e", 0.5, 0, 0], ["Y", "9d", 0.5, 0, 0.5], ["Sc", "3b", 0, 0, 0.5], ["S", "6c", 0, 0, 0.2353], ["S", "18h", 0.1612, 0.8388, 0.5668]], "relaxed_in": "r²SCAN+rVV10", "starting_structure": "a calculated one from the Alexandria database"}, "ground_state": {"method": "r²SCAN+rVV10", "program": "dft", "energy_above_hull_meV_per_atom": 9, "magnetic_order": "none"}, "notes_on_the_results": {"notes": ["Without the coupling, the conduction edge at Γ has three levels within 75 meV. With it, the second pair of levels there lies 74 meV higher than the first, and the third 76 meV higher. The closest fit to one threefold level has a split-off energy of 2.9 meV. That doesn't count as a value, since unrelated levels can fit so small an energy by chance.", "Without the coupling, the valence edge isn't a threefold level that lies clear of the other bands, so it gets no split-off energy."]}, "run_times": {"this_property": ["r²SCAN single point, 2 runs (16 atoms): 5 s (3×3×3 k-mesh) and 17 s (100 k-points) on 4 vCPUs.", "r²SCAN single point with band energies (16 atoms, 3×3×3 k-mesh, bands at 38 k-points): 7 s on 16 vCPUs (Intel Xeon).", "r²SCAN single point with band energies (16 atoms, 3×3×3 k-mesh, bands at 3 k-points): 7 s on 4 vCPUs (AMD EPYC).", "r²SCAN+SOC single point with band energies (16 atoms, 3×3×3 k-mesh, with a search for the band edges over many further k-points): 14 s on 16 vCPUs (Intel Xeon).", "Together these used 7.5 vCPU-minutes."]}}